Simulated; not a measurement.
{"formula": "NaGaUCl6", "space_group": "P-31c", "property": "magnetic ground state among collinear orders", "method": {"name": "r²SCAN+U (U = 1 eV on uranium)", "program": "dft", "known_error": "On oxides and halides of Ce and uranium we have tested it on only two measured magnets, which are too few to give its error."}, "notes": ["The moments are spins alone, and a site's is that within a sphere whose radius is about 0.4 of its atom's shortest bond.", "The values with spin–orbit coupling rest on a further run, with no atom moved and the spins started along c. All the others leave it out. A small change in an actinide's spin doesn't show that the coupling matters little.", "The moments on uranium are the spins alone, without the orbital moment, which opposes the spin and is usually as large or larger. The real moments on uranium, and their order, may be quite different, or they may vanish.", "In our tests on UO₂, CeO₂ and CeF₃, the gap in r²SCAN+U was about 1 to 3 eV too narrow (against the measured gaps in Chen and Kaltsoyannis, J. Phys. Chem. C 126, 11426, 2022; Lukens et al., Chemical Science, 2023; and Itoh et al., Journal of Luminescence, 2009).", "With spin–orbit coupling a gap in r²SCAN+U is usually too narrow, so it needn't be nearer the real one than the gap without."], "caution": "Some of these results are doubtful; see the notes after them.", "structure": {"cell": {"a": 7.027, "c": 12.74}, "sites": [["Na", "2c", "1/3", "2/3", 0.25], ["Ga", "2b", 0, 0, 0], ["U", "2d", "2/3", "1/3", 0.25], ["Cl", "12i", 0.0177, 0.3671, 0.6311]], "relaxed_in": "r²SCAN+U (U = 1 eV on uranium)", "starting_structure": "a calculated one from the Alexandria database"}, "values": {"magnetic_order": "ferromagnetic", "kind_of_order_is_decided_in_this_method": false, "net_moment_μB_per_formula_unit": 2.0, "magnetisation_T": 0.086, "site_moments_μB": {"U": 1.89}, "with_spin_orbit": {"sizes_of_spin_moments_μB": {"U": 1.78}, "net_spin_moment_μB_per_formula_unit": 1.9}, "without_it_on_the_same_k_points": {"sizes_of_spin_moments_μB": {"U": 1.89}, "net_spin_moment_μB_per_formula_unit": 2.0}, "list_of_orders": [{"order": "parallel spins", "energy_meV_per_magnetic_atom": 0}, {"order": "spins opposed in none of the U–U pairs at 7.03 Å and half at 7.55 Å", "energy_meV_per_magnetic_atom": 0.0}, {"order": "spins opposed in none of the U–U pairs at 7.03 Å and all at 7.55 Å", "energy_meV_per_magnetic_atom": 0.0}, {"order": "spins opposed in 2/3 of the U–U pairs at 7.03 Å and 2/3 at 7.55 Å", "energy_meV_per_magnetic_atom": 0.1}]}, "ground_state": {"method": "r²SCAN+U", "program": "dft", "energy_above_hull_meV_per_atom": 121}, "notes_on_the_results": {"notes": ["By their coarse meshes of k-points, the list's energies can be several meV off.", "The magnetic order is undecided, since the lowest states are too close to rank with confidence. One of them has opposed spins and no net moment, and the values are for another. The spins lie 7.0 Å or more apart and hardly couple, so they would be paramagnetic at all but the lowest temperatures.", "This is the lowest state found from seven collinear starts. The list's distances and energies, per U, are from rougher runs with fewer k-points, on the structure relaxed from parallel spins. The gap depends on the order: in r²SCAN+U and on the same k-points, another state, with opposed spins and no net moment, has a gap that is 0.11 eV wider. The list leaves out further states, from +0.2 up.", "The electrons with a U may settle in several states, and this is the lowest that a search found in this cell."]}}